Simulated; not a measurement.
{"formula": "InTi3Se6", "space_group": "P-3m1", "property": "Bader charges", "method": {"name": "r²SCAN+rVV10, with Bader's analysis of the density", "program": "our DFT code", "known_error": "In our tests on over 100 crystals, our DFT code's and VASP's mean charges of an element differed by 0.01 e in the median, and by about 0.3 e at most, in perchlorates, where our DFT code's match a calculation with all the electrons."}, "notes": ["Sites are numbered by element in the order of the structure's list, and are given only where an element's atoms differ by 0.05 e or more.", "A Bader charge is not an oxidation state: in a salt it's usually smaller, and in an alloy it also counts how the atoms share the space.", "Our own script averages the atoms' charges, and gives any maximum of the density on a bond between two like atoms of a non-metal or metalloid to those atoms.", "Electrons between the atoms, as in an electride, count as an atom's unless the density has a maximum there."], "caution": "The crystal's structure or ground state is in some doubt; see the notes after the results.", "structure": {"cell": {"a": 3.545, "c": 20.578}, "sites": [["In", "1a", 0, 0, 0], ["Ti", "1b", 0, 0, 0.5], ["Ti", "2c", 0, 0, 0.2065], ["Se", "2d", "1/3", "2/3", 0.1306], ["Se", "2d", "1/3", "2/3", 0.4261], ["Se", "2d", "1/3", "2/3", 0.7207]], "relaxed_in": "r²SCAN+rVV10", "starting_structure": "a calculated one, made by putting other elements into a structure from the Materials Project or the Crystallography Open Database and relaxing it with the learned potential PET-OMat"}, "values": {"mean_charges_e": {"In": 0.43, "Ti": 1.69, "Se": -0.92}, "charges_of_unlike_sites_e": {"Se1": -1.02, "Se2": -0.86, "Se3": -0.87}, "mean_basin_volumes_Å3": {"In": 27.8, "Ti": 9.6, "Se": 27.9}}, "ground_state": {"method": "r²SCAN+rVV10", "program": "our DFT code", "energy_above_hull_meV_per_atom": 41, "magnetic_order": "none"}, "notes_on_the_results": {"notes": ["The remaining notes are on the crystal's structure and ground state.", "The crystal's relaxation moved far from the starting structure."]}, "run_times": {"this_property": ["Our DFT code, r²SCAN+rVV10 single point with Bader charges (10 atoms, 450 k-points): 14 s on 16 vCPUs (AMD EPYC)."]}}